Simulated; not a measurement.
{"formula": "Ti2Fe2Zn", "space_group": "Immm", "property": "magnetic moments under pressure", "method": {"name": "r²SCAN, from cells of slightly less and more volume with the shape and atoms relaxed, at 0 K", "program": "dft", "known_error": "In our tests of r²SCAN on three strongly magnetic metals, the net moment's fall with pressure was within 12% of the measured one in two of them, but three times too small in YFe₂, and in 29 crystals whose d ln m/d ln V was 1 or more, another meta-GGA found no magnetic order in half, and typically differed by a factor of two in the rest."}, "notes": ["The remaining notes are on the crystal's structure and ground state.", "r²SCAN puts the magnetic metals Cr, Fe and Co too low in energy beside many of their compounds, so one that has been made can seem unstable, most of all where that element is among its competing phases.", "r²SCAN can give a metal moments that are too large, or that the real one lacks, and can choose the wrong order."], "structure": {"cell": {"a": 4.031, "b": 5.023, "c": 7.055}, "sites": [["Ti", "4i", 0, 0, 0.2972], ["Fe", "4g", 0, 0.2817, 0], ["Zn", "2b", 0, 0.5, 0.5]], "relaxed_in": "r²SCAN", "starting_structure": "a guess, made by putting other elements into a structure that a learned potential had relaxed, and scaling its cell"}, "values": {"log_moment_slope_with_log_volume": 2.44, "hydrostatic_bulk_modulus_GPa": 111}, "ground_state": {"method": "r²SCAN", "program": "dft", "energy_above_hull_meV_per_atom": 243, "magnetic_order": "ferrimagnetic"}, "notes_on_the_results": {"notes": ["With 2% less and more volume (steps of 0.02 in ln V), and the shape and atoms relaxed, in the same magnetic order, the pressure changes by +2.32 and −2.13 GPa, which is a bulk modulus of 111 GPa. Each 1% of volume changes a by 0.17%, b by 0.28% and c by 0.55%.", "The integral of the spin density's size, which is 1.27 μB per atom, changes by −4.95% when squeezed and by +4.79% when stretched, so d ln m/d ln V is 2.44. The net moment changes by −0.008 and +0.004 μB per formula unit."]}, "run_times": {"this_property": ["r²SCAN relaxation in a fixed cell, 6 runs (5 atoms, 1,296 k-points, spin-polarised): from 10 s (1 step) to 29 s (4 steps) on 16 vCPUs, summing to 1.7 min."]}}